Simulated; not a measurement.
{"formula": "KCdNpCl6", "space_group": "P-31c", "property": "band gap", "method": {"name": "HSE06, without phonons or spin–orbit coupling", "program": "dft", "known_error": "We have no test on such magnets, and in our tests on four magnetic dioxides of actinides HSE06 missed the measured gap by 0.3 eV on average."}, "notes": ["Spin–orbit coupling, which is left out, splits a partly filled f shell, and may change this gap markedly.", "The remaining notes are on the crystal's structure and ground state.", "A partly filled 5f shell has several states in r²SCAN, and a calculation can end in one that is up to 0.1 eV per atom above the lowest, with another gap and another ranking of the magnetic orders.", "The ground state's moments on neptunium are the spins alone, without the orbital moments that spin–orbit coupling brings. The real moments on neptunium, and their order, may be quite different, or they may vanish.", "r²SCAN puts the filled 5f levels of neptunium too high and the empty ones too low, so the real gap may be much wider than r²SCAN's, as it was by 1.5 to 2 eV in our tests of three dioxides.", "r²SCAN+rVV10 can choose the wrong magnetic order, or give one to a crystal that really has none."], "caution": "The crystal's structure or ground state is in some doubt; see the notes after the results.", "values": {"band_gap_eV": 3.41, "gap_type": "direct", "valence_top_at": "Γ", "conduction_bottom_at": "Γ", "least_direct_gap_eV": 3.41, "band_gap_with_spin_orbit_eV": null}, "structure": {"cell": {"a": 6.999, "c": 12.946}, "sites": [["K", "2b", 0, 0, 0], ["Cd", "2c", "1/3", "2/3", 0.25], ["Np", "2d", "2/3", "1/3", 0.25], ["Cl", "12i", 0.0127, 0.3734, 0.1328]], "relaxed_in": "r²SCAN+rVV10", "starting_structure": "a calculated one from the Alexandria database"}, "ground_state": {"method": "r²SCAN+rVV10", "program": "dft", "energy_above_hull_meV_per_atom": 72, "band_gap_eV": 1.91, "band_gap_with_spin_orbit_eV": 1.75, "magnetic_order": "ferromagnetic", "kind_of_order_is_decided_in_this_method": false}, "notes_on_the_results": {"notes": ["Both edges belong to the majority spin.", "HSE06 with spin–orbit coupling isn't set up here for magnets. The change that the coupling makes in r²SCAN+rVV10 would leave a gap of 3.25 eV, but what it does to this partly filled shell there needn't hold in HSE06.", "The remaining notes are on the crystal's structure and ground state.", "The magnetic order is undecided, since the lowest states are too close to rank with confidence.", "A distortion to a lower symmetry strains the crystal by up to 1.0% and shifts atoms by up to 0.04 Å, which is averaged out in the structure that is given."]}, "run_times": {"this_property": ["HSE06 single point with band energies, 2 runs (18 atoms, 18 k-points, bands at 7 k-points, spin-polarised): 6.3 to 11 min each on 32 vCPUs (Intel Xeon).", "PBEsol+U single point, 2 runs (18 atoms, 6 k-points, spin-polarised): 14 s to 2.4 min each on 4 vCPUs (Intel Xeon).", "PBEsol+U search for the lowest filling of the orbitals (18 atoms, 6 k-points, spin-polarised, light settings): 2.8 min on 4 vCPUs (Intel Xeon).", "Together these used 9.8 vCPU-hours."]}}